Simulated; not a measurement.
{"formula": "ReIr", "space_group": "P-6m2", "property": "relaxed structure and formation energy", "method": {"name": "r²SCAN", "program": "our DFT code", "known_error": "On alloys and other crystals with few anions or none in our tests, it missed measured formation enthalpies by 0.05 eV per atom and volumes by 1.5% on average. Its competing phases and elements may have used any of our builds. Put on one zero, their energies agreed within 0.13 meV per atom in nine of ten, but about one magnetic run in fifty ended in another state."}, "notes": ["A learned potential took the relaxation's first steps, and DFT finished it. No distortion of lower symmetry was looked for, except any that an order of spins or orbitals brings, so the crystal may be unstable against one.", "The values with spin–orbit coupling rest on a further run, with no atom moved. All the others leave it out. In our tests on six compounds, our DFT code and VASP differed by 0.01 eV per atom on average in the coupling's effect on the formation energy.", "The hull is built from a list of measured and predicted phases of these elements, in the same method. Most of those were relaxed by a learned potential and then loosely by DFT, which in a few left the potential's cell as it was.", "In our tests the cohesive energies of 22 transition metals missed by 0.4 eV per atom on average, and a compound carries its elements' errors in proportion.", "The states at the Fermi level are averaged over about 0.1 eV.", "The formation energy is relative to hcp Re and fcc Ir.", "The relaxed crystal is itself among the listed phases, one from the Materials Project."], "values": {"formation_energy_eV_per_atom": -0.209, "energy_above_hull_meV_per_atom": 107, "cohesive_energy_eV_per_atom": 7.54, "band_gap_eV": 0.0, "states_at_fermi_level_per_eV_per_atom": 0.64, "unenhanced_sommerfeld_coefficient_mJ_per_K2_per_mol_of_atoms": 1.5, "density_g_per_cm3": 21.92, "volume_Å3_per_atom": 14.33, "magnetic_order": "none", "formation_energy_with_spin_orbit_eV_per_atom": -0.192, "band_gap_with_spin_orbit_eV": 0.0, "states_at_fermi_level_with_spin_orbit_per_eV_per_atom": 0.63, "dimensions_of_bonding": 3, "is_polar": false, "nearest_neighbours_Å": {"Re–Ir": 2.7}, "neighbours": {"Re": "6 Ir at 2.70 Å and 6 Re at 2.75 Å [anticuboctahedron]", "Ir": "6 Re at 2.70 Å and 6 Ir at 2.75 Å [anticuboctahedron]"}, "lowest_mixture_of_other_formulas": [{"formula": "ReIr2", "space_group": "Cmcm", "share_of_atoms": 0.6, "formation_energy_eV_per_atom": -0.251, "structure_is_from": "Alexandria"}, {"formula": "Re3Ir", "space_group": "P6_3/mmc", "share_of_atoms": 0.4, "formation_energy_eV_per_atom": -0.239, "structure_is_by_analogy": true}], "energy_above_that_mixture_meV_per_atom": 37}, "structure": {"cell": {"a": 2.751, "c": 4.374}, "sites": [["Re", "1a", 0, 0, 0], ["Ir", "1d", "1/3", "2/3", 0.5]], "relaxed_in": "r²SCAN", "before_relaxation": {"source": "a calculated one from the Materials Project", "space_group": "P-6m2", "cell": {"a": 2.754, "c": 4.396}, "sites": [["Re", "1a", 0, 0, 0], ["Ir", "1d", "1/3", "2/3", 0.5]]}}, "notes_on_the_results": {"notes": ["The crystal lies 107 meV per atom above another structure of this formula, one from OQMD in space group Pmma. That structure has a formation energy of −0.316 eV per atom and 14.3 Å³ per atom, and is listed with 4 atoms in its primitive cell. On its own mesh of k-points, that structure's gap is zero in r²SCAN.", "No lower state came from starting with parallel or opposed spins."]}, "run_times": {"relaxation_and_ground_state": ["Our DFT code, r²SCAN single point, 10 runs: from 4 s (2 atoms, 2,250 k-points, light settings) to 18 s (4 atoms, 1,500 k-points, spin-polarised, light settings) on 4 vCPUs, summing to 76 s.", "Our DFT code, r²SCAN relaxation (2 atoms, 3,888 k-points, 5 steps): 19 s on 4 vCPUs (Intel Xeon Platinum 8259CL).", "Our DFT code, r²SCAN relaxation (2 atoms, 8,640 k-points, 5 steps): 9 s on 16 vCPUs (Intel Xeon).", "Our DFT code, r²SCAN single point with band energies (2 atoms, 1,764 k-points, bands at 502 k-points): 7 s on 4 vCPUs (Intel Xeon 6975P-C).", "Our DFT code, r²SCAN single point with density of states (2 atoms, 5,733 k-points): 19 s on 4 vCPUs (AMD EPYC).", "Our DFT code, r²SCAN+SOC single point with density of states (2 atoms, 5,733 k-points): 17 s on 4 vCPUs (AMD EPYC 9R45).", "Together these used 12 vCPU-minutes."]}}